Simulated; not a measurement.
{"material": "amorphous Si₃N₄", "defect": "interstitial Fe", "method": "These results are calculated by density functional theory, in the hybrid HSE06 unless a key names another functional. The film is modelled by 6 periodic cells, with no surface, which were chosen from 32 for a low energy, a wide gap and few dangling bonds. First learned NEP potentials quenched them from the melt at about 20 K/ps and a chosen density, with springs against gas molecules, and the learned PET-MAD-S 1.6 annealed those. r²SCAN then aged each by keeping whichever of over 100 local disturbances lowered it, and r²SCAN+rVV10 relaxed it to zero stress. Plain r²SCAN then relaxed its atoms once more. Each site is a random hollow of a cell. The film only relaxes about the defect, and isn't melted or annealed with it, so an impurity that was there during growth may be bonded otherwise. The search can move the defect by a bond or more, and to another place at each charge. Our plane-wave PAW DFT code relaxed each charge at fixed volume and spin, first in r²SCAN (500 eV) from distorted starts and from the neighbouring charges' structures, and then in HSE06 (450 eV) from the best of those, at Γ. Spin–orbit coupling and zero-point motion are left out. Charged cells have Kumagai and Oba's correction, and vertical levels that of Gake et al., both in our own code, with the film's dielectric constants from perturbation theory in r²SCAN, at Γ in one to three of its cells.", "known_error": "In our tests, mostly on vacancies, H and main-group guests in oxides and nitrides, a site's thermodynamic level in HSE06 moved by 0.05 eV in VASP at the same structures (root mean square), by 0.2 in a cell four times as large, and by 0.2 with 60% more starts, which moved a mean of six sites by 0.1. Most hardly moved, and a few by 1 eV or more. Those starts moved HSE06's vertical levels by 0.4 eV, and formation energies in both HSE06 and r²SCAN by 0.2, apart from two sites in Si₃N₄. Where we compared them, HSE06's gaps of such cells lay from about 1.5 eV under measured ones (SiO₂ and AlN) to about 1 over (Nb₂O₅), so whether a level near an edge is in a real film's gap isn't settled.", "check_against_measurements": "We found no measured level of an identified defect in an amorphous nitride. In HSE06, eleven vertical levels in amorphous oxides were 0.9 eV from measured absorption, photoemission and detrapping energies (root mean square), which misses our bar of 0.6, though an absorption also has the attraction that these leave out. The error in a change was 1.2 eV, against 2.1 for predicting none. HSE06's thermodynamic levels in two silicate glasses failed against redox potentials in melts: under 80% of pairs were in order, and changes were worse than predicting none. A melt compensates each charge and these cells don't, and the errors follow the defect's charge, by about 1 eV for each unit.", "definitions": "A level is the Fermi level at which two relaxed charges are equal in energy, whatever barrier lies between them. A vertical level keeps the atoms of its first charge, and has no attraction between electron and hole. Each method's edges are its own highest filled and lowest empty levels of the same cell with nothing added. They can be tail states, and they and the film's own traps can lie on the miscoordinated atoms that a fast quench leaves. U is the level at which a charge gains an electron less that at which it loses one. It is given only at sites where every carrier is on or beside the defect, and the spin on the Fe changes in both steps with no bond between anions made or broken, so its mean needn't be the difference of the mean levels. A carrier counts as spread if under about half of it lies in a sphere of 15 atoms' volume. So small a cell can't hold a shallow, hydrogen-like state. A state with no unpaired electron is spin-restricted. Each method has its own state of each charge, which is the lowest that it found, except that one with a spread carrier has to be 0.7 eV lower to count, and one with a carrier trapped elsewhere 0.5 eV. Charges that weren't tried can be lower, as the film itself can trap further carriers. A bond is any contact within 0.45 Å of the covalent radii's sum that no third atom bridges at over 80°. Formation energies have the Fermi level at the method's own valence edge, and exchange atoms with bcc Fe. They leave out what the glass itself gained, where undoing the defect shows a gain. If the Fe held all the change, its formal valence would be the charge. An atom's spin or share is that in its Voronoi cell.", "charges_tried": ["+3", "+2", "+1", "0"], "charges_left_out_as_too_large_for_the_cell": ["+4"], "site": "1 of 6", "place_angstrom": [3.16, 0.5, 3.77], "the_host_cells_atoms_by_number_of_bonds_in_r2scan": {"N": {"2": 2, "3": 59, "4": 3}, "Si": {"4": 47, "5": 1}}, "structure_before_relaxing_made_from_the_r2scan_host": {"lattice_angstrom": [[10.575, -0.064, 0.261], [-0.064, 10.598, 0.263], [0.263, 0.264, 11.013]], "positions_angstrom": {"N1": [5.86, 10.84, 11.1], "N2": [1.04, 10.21, 10.11], "N3": [1.37, 6.85, 0.72], "N4": [6.43, 2.37, 1.78], "N5": [6.8, 9.66, 8.43], "N6": [8.39, 6.2, 10.45], "N7": [9.11, 1.7, 3.11], "N8": [3.41, 5.21, 10.64], "N9": [2.42, 2.71, 6.55], "N10": [6.67, 8.37, 11.04], "N11": [2.14, 8.82, 8.37], "N12": [4.31, 4.57, 7.54], "N13": [10.57, 7.93, 3.21], "N14": [2.46, 6.14, 8.75], "N15": [5.8, 4.85, 0.33], "N16": [7.61, 4.13, 3.67], "N17": [10.26, 10.36, 1.89], "N18": [6.0, 1.8, 7.98], "N19": [4.03, 0.7, 6.29], "N20": [7.78, 2.88, 6.27], "N21": [1.61, 2.52, 3.01], "N22": [7.38, 2.46, 10.07], "N23": [0.66, 5.0, 5.82], "N24": [8.38, 9.47, 3.97], "N25": [6.26, 0.21, 5.34], "N26": [8.85, 6.24, 7.53], "N27": [10.48, 2.3, 5.57], "N28": [8.78, 1.52, 8.12], "N29": [8.35, 6.68, 4.36], "N30": [3.2, 0.76, 8.81], "N31": [2.04, 1.33, 0.42], "N32": [7.31, 10.53, 1.84], "N33": [10.16, 8.44, 5.83], "N34": [1.06, 0.19, 6.83], "N35": [1.49, 5.61, 3.24], "N36": [4.04, 6.52, 1.69], "N37": [0.43, 5.0, 10.42], "N38": [5.37, 7.15, 4.33], "N39": [10.44, 2.09, 10.45], "N40": [3.53, 3.65, 1.97], "N41": [6.86, 6.54, 2.11], "N42": [10.54, 3.8, 8.13], "N43": [7.3, 8.27, 6.18], "N44": [0.49, 6.99, 7.58], "N45": [6.46, 5.39, 5.93], "N46": [9.54, 5.72, 2.01], "N47": [3.12, 4.54, 4.73], "N48": [3.68, 8.89, 10.78], "N49": [2.29, 3.32, 9.22], "N50": [8.63, 10.54, 10.34], "N51": [7.07, 4.43, 8.45], "N52": [9.64, 9.11, 8.41], "N53": [4.94, 8.86, 2.1], "N54": [4.69, 2.59, 10.42], "N55": [8.99, 0.14, 5.95], "N56": [4.15, 0.78, 2.23], "N57": [5.3, 2.98, 5.49], "N58": [2.66, 7.0, 5.89], "N59": [3.76, 9.32, 4.57], "N60": [6.28, 6.78, 8.38], "N61": [2.3, 9.06, 2.24], "N62": [4.75, 8.52, 6.75], "N63": [8.3, 3.71, 0.99], "N64": [0.56, 10.64, 4.13], "Si65": [5.8, 1.62, 9.67], "Si66": [0.72, 9.53, 2.73], "Si67": [7.63, 9.87, 5.49], "Si68": [2.42, 4.09, 3.21], "Si69": [3.72, 9.75, 2.94], "Si70": [4.95, 8.96, 0.35], "Si71": [2.12, 7.3, 7.59], "Si72": [2.7, 9.78, 9.67], "Si73": [0.77, 0.85, 11.01], "Si74": [4.17, 4.9, 0.93], "Si75": [7.39, 2.81, 8.03], "Si76": [10.58, 10.13, 5.98], "Si77": [6.89, 6.89, 5.23], "Si78": [8.92, 1.62, 9.87], "Si79": [9.34, 8.07, 4.35], "Si80": [0.84, 3.38, 6.35], "Si81": [9.26, 5.02, 0.46], "Si82": [5.87, 5.29, 7.54], "Si83": [10.4, 5.42, 7.49], "Si84": [5.35, 7.23, 2.63], "Si85": [7.79, 5.95, 8.82], "Si86": [7.97, 2.89, 2.5], "Si87": [0.63, 3.56, 9.45], "Si88": [6.81, 3.87, 5.22], "Si89": [6.26, 8.34, 7.6], "Si90": [1.91, 5.74, 4.95], "Si91": [9.7, 7.76, 7.34], "Si92": [5.56, 1.5, 6.33], "Si93": [8.32, 10.19, 8.65], "Si94": [6.71, 3.36, 0.37], "Si95": [8.81, 0.06, 2.5], "Si96": [3.34, 4.7, 8.97], "Si97": [7.46, 9.94, 11.36], "Si98": [8.1, 5.7, 3.0], "Si99": [3.16, 2.06, 9.98], "Si100": [0.45, 6.52, 2.19], "Si101": [6.74, 6.39, 0.4], "Si102": [1.89, 6.0, 10.43], "Si103": [9.05, 1.78, 6.37], "Si104": [2.88, 2.01, 1.82], "Si105": [3.81, 3.69, 6.05], "Si106": [0.2, 1.76, 3.68], "Si107": [4.66, 10.0, 5.84], "Si108": [2.61, 1.06, 7.12], "Si109": [0.65, 9.73, 8.48], "Si110": [2.79, 7.73, 1.17], "Si111": [4.08, 7.78, 5.33], "Si112": [5.81, 0.81, 1.54], "Fe113": [3.16, 0.5, 3.77]}}, "gap_in_hse06_ev": 4.44, "gap_in_r2scan_ev": 3.48, "levels": [{"charges": "+3/+2", "above_valence_edge_in_hse06_ev": -0.34, "below_conduction_edge_in_hse06_ev": 4.78, "above_valence_edge_in_r2scan_ev": -0.8, "notes_on_hse06": ["Here it lies below the valence edge, so charge +3 is at best metastable.", "Here a carrier lies mainly on the film's atoms beyond the defect's first neighbours at charge +3, in a trap that the film has anyway or that the defect made."]}, {"charges": "+2/+1", "above_valence_edge_in_hse06_ev": 2.0, "below_conduction_edge_in_hse06_ev": 2.44, "above_valence_edge_in_r2scan_ev": 1.06}, {"charges": "+1/0", "above_valence_edge_in_hse06_ev": 2.51, "below_conduction_edge_in_hse06_ev": 1.93, "above_valence_edge_in_r2scan_ev": 1.82}], "vertical_levels": [{"from_charge": "+2", "to_charge": "+1", "above_valence_edge_in_hse06_ev": 2.62, "below_conduction_edge_in_hse06_ev": 1.82}, {"from_charge": "+1", "to_charge": "+2", "above_valence_edge_in_hse06_ev": 0.54, "below_conduction_edge_in_hse06_ev": 3.9}, {"from_charge": "+1", "to_charge": "0", "above_valence_edge_in_hse06_ev": 3.93, "below_conduction_edge_in_hse06_ev": 0.51}, {"from_charge": "0", "to_charge": "+1", "above_valence_edge_in_hse06_ev": 1.27, "below_conduction_edge_in_hse06_ev": 3.16}], "u_by_charge_in_hse06_ev": {"+1": 0.51}, "states_in_hse06": [{"charge": "+3", "unpaired_electrons": 3, "carriers": "some trapped elsewhere in the film", "formation_energy_in_r2scan_ev": 0.34, "correction_included_in_hse06_ev": 2.41, "bonds_of_the_added_Fe": "N at 2.06, N at 2.07, N at 2.19, N at 2.27 Å", "atoms_with_most_spin": [{"atom": "Fe113", "spin": 3.71}, {"atom": "N14", "spin": -0.55, "from_the_added_atom_angstrom": 7.0, "bonds": "Si at 1.76, Si at 1.78, Si at 1.79 Å"}, {"atom": "N8", "spin": -0.28, "from_the_added_atom_angstrom": 4.8, "bonds": "Si at 1.70, Si at 1.75, Si at 1.75 Å"}], "other_minima": [{"uncorrected_energy_over_this_in_hse06_ev": 0.01, "unpaired_electrons": 5}], "unpaired_electrons_tried_in_either_method": [1, 3, 5], "starts": {"HSE06": 4, "r²SCAN": 20}, "largest_force_ev_per_angstrom": 0.019, "relaxed_positions_of_atoms_that_moved_over_0.15_angstrom": {"Fe113": [4.98, 2.68, 3.34]}}, {"charge": "+2", "unpaired_electrons": 4, "carriers": "on or beside the defect", "lowest_of_the_charges_tried_at_fermi_levels": "below 2.00 eV", "formation_energy_in_r2scan_ev": -0.46, "correction_included_in_hse06_ev": 1.31, "bonds_of_the_added_Fe": "N at 2.06, N at 2.08, N at 2.14, N at 2.27 Å", "atoms_with_most_spin": [{"atom": "Fe113", "spin": 3.71}], "unpaired_electrons_tried_in_either_method": [0, 2, 4], "starts": {"HSE06": 1, "r²SCAN": 15}, "largest_force_ev_per_angstrom": 0.034, "relaxed_positions_of_atoms_that_moved_over_0.15_angstrom": {"Fe113": [4.99, 2.65, 3.36]}}, {"charge": "+1", "unpaired_electrons": 3, "carriers": "on or beside the defect", "lowest_of_the_charges_tried_at_fermi_levels": "above 2.00 eV and below 2.51 eV", "formation_energy_in_r2scan_ev": 0.6, "correction_included_in_hse06_ev": 0.43, "bonds_of_the_added_Fe": "N at 2.09, N at 2.13, N at 2.21, N at 2.39 Å", "atoms_with_most_spin": [{"atom": "Fe113", "spin": 3.1}, {"atom": "Si112", "spin": -0.12, "from_the_added_atom_angstrom": 2.4, "bonds": "N at 1.75, N at 1.77, N at 1.91, N at 1.91 Å"}], "other_minima": [{"uncorrected_energy_over_this_in_hse06_ev": 0.48, "unpaired_electrons": 5, "carriers": "some trapped elsewhere in the film"}], "unpaired_electrons_tried_in_either_method": [1, 3, 5], "starts": {"HSE06": 5, "r²SCAN": 20}, "largest_force_ev_per_angstrom": 0.014, "relaxed_positions_of_atoms_that_moved_over_0.15_angstrom": {"Si112": [5.89, 0.67, 1.59], "Fe113": [5.3, 1.76, 3.67]}}, {"charge": "0", "unpaired_electrons": 4, "carriers": "on or beside the defect", "lowest_of_the_charges_tried_at_fermi_levels": "above 2.51 eV", "formation_energy_in_r2scan_ev": 2.42, "bonds_of_the_added_Fe": "N at 2.00, N at 2.17, N at 2.22, Si at 2.43 Å", "atoms_with_most_spin": [{"atom": "Fe113", "spin": 3.52}, {"atom": "Si112", "spin": 0.12, "from_the_added_atom_angstrom": 2.4, "bonds": "N at 1.74, N at 1.79, N at 2.08, Fe at 2.43 Å"}], "other_minima": [{"uncorrected_energy_over_this_in_hse06_ev": 0.15, "unpaired_electrons": 2}], "unpaired_electrons_tried_in_either_method": [0, 2, 4], "starts": {"HSE06": 2, "r²SCAN": 21}, "largest_force_ev_per_angstrom": 0.04, "relaxed_positions_of_atoms_that_moved_over_0.15_angstrom": {"N21": [1.36, 2.71, 2.95], "N32": [7.64, 10.44, 1.63], "N50": [8.66, 10.53, 10.17], "N56": [3.54, 0.88, 2.61], "Si93": [8.36, 10.22, 8.48], "Si97": [7.52, 9.9, 11.19], "Si104": [2.6, 2.04, 1.85], "Si112": [6.17, 0.56, 1.8], "Fe113": [5.02, 1.94, 3.44]}}]}